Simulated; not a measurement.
{"formula": "CsSbS2", "space_group": "Pbcm", "property": "relaxed structure and ground state", "method": {"name": "revPBE", "program": "dft", "in_general": "The crystal is relaxed with density functional theory in a plane-wave PAW code, using revPBE, a GGA functional, with spin. DFT starts from a learned potential's guess (PET-MAD or PET-OMat) where that lies near the starting structure, and from the starting structure too where the guess goes far. A few collinear magnetic orders are tried wherever a moment survives, and the relaxation keeps the starting symmetry unless such an order lowers it. All this is at 0 K, for perfectly ordered crystals, without zero-point energy, spin–orbit coupling, a Hubbard U or long-range dispersion forces."}, "structure": {"cell": {"a": 10.62, "b": 10.249, "c": 7.265}, "sites": [["Cs", "4d", 0.13, 0.0761, 0.25], ["Sb", "4d", 0.305, 0.6416, 0.25], ["S", "4c", 0.8256, 0.25, 0], ["S", "4d", 0.2041, 0.437, 0.25]], "relaxed_in": "revPBE", "starting_structure": "a measured one from the Crystallography Open Database", "before_relaxation": {"space_group": "P2_1/c", "cell": {"a": 7.715, "b": 9.784, "c": 7.059, "beta": 101.44}, "sites": [["Cs", "4e", 0.1556, 0.0738, 0.2877], ["Sb", "4e", 0.3987, 0.6651, 0.3505], ["S", "4e", 0.1885, 0.7451, 0.5447], ["S", "4e", 0.3118, 0.0662, 0.8022]]}}, "values": {"volume_Å3_per_atom": 49.42, "density_g_per_cm3": 2.68, "formation_energy_eV_per_atom": -0.723, "band_gap_eV": 2.06, "least_direct_gap_eV": 2.06, "magnetic_order": "none"}, "measured": ["The calculation began from the structure of COD 1530125 (Doklady Akademii Nauk SSSR 251, 603, 1980)."], "notes_on_the_results": {"notes": ["Relaxed CsSbS₂: space group Pbcm, 16 atoms in the primitive cell, 49.42 Å³ per atom, 2.68 g/cm³", "The crystal began in space group P2_1/c with 16 atoms in the primitive cell, and ended within 0.03 Å of this higher symmetry.", "Neighbours: Cs has 8 S at 3.72 to 4.11 Å. Sb has 3 S (1 at 2.36 and 2 at 2.54 Å) [SbS₃ trigonal pyramid]. S1 has 2 Sb at 2.54 Å (114° apart) and 4 Cs (2 at 3.83 and 2 at 4.11 Å). S2 has 1 Sb at 2.36 Å and 4 Cs (2 at 3.72, 1 at 3.78 and 1 at 3.82 Å).", "The strongest bonds, judged by their lengths, form layers, and the shortest contact between those is Sb–S at 6.03 Å.", "DFT ends in this structure from a learned potential's guess, which lay near the starting structure.", "Formation energy: −0.723 eV per atom, from bcc Cs (space group Im-3m), rhombohedral Sb (space group R-3m) and orthorhombic S₈ (space group Fddd).", "Magnetism: no moments survive from a start with parallel spins.", "Band gap (revPBE): 2.06 eV, direct, at the zone-boundary point k = (0.5, 0, 0). The valence bands are as high at Γ, to within 0.01 eV. Here k is in the reciprocal axes of the conventional cell."]}, "run_times": {"this_calculation": ["revPBE single point (16 atoms, 20 k-points, spin-polarised): 27 s on 4 vCPUs (Intel Xeon).", "revPBE relaxation, 2 runs (16 atoms): 43 s (16 k-points, 8 steps) and 86 s (20 k-points, 19 steps) on 4 vCPUs (Intel Xeon).", "revPBE relaxation (16 atoms, 54 k-points, 2 steps): 14 s on 16 vCPUs (Intel Xeon).", "revPBE single point with band energies (16 atoms, 16 k-points, bands at 60 k-points): 16 s on 16 vCPUs (Intel Xeon).", "revPBE single point with band energies (16 atoms, 16 k-points, bands at 21 k-points): 33 s on 4 vCPUs (Intel Xeon).", "Together these used 21 vCPU-minutes."]}}